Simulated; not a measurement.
{"formula": "La5Sb4Te", "space_group": "Immm", "property": "optical response and colour of a metal", "method": {"name": "r²SCAN+rVV10", "program": "dft", "known_error": "In our tests on 21 metals, its reflectance near 633 nm missed the measured one by 4 percentage points in the median, but by 19 to 28 in copper, TiN and AuAl₂, and in an earlier test by 38 in VN."}, "notes": ["The spectrum is that of independent particles, without local fields or spin–orbit coupling. The free electrons' damping isn't calculated, but taken as 0.1 eV. The transitions between bands are smeared by 0.1 eV, and their lifetimes, which would smooth peaks and dips, are left out.", "A reflectance is a flat surface's at normal incidence, and the colour is that of its mirror reflection in daylight. They and ε are means over polarisations. The film is free-standing and has that mean ε, and the sunlight is AM1.5G. The sphere is far smaller than the wavelength, and a value for a range is a mean over photon energy.", "r²SCAN+rVV10 misplaces the f levels of La, so the transitions from or to them are unreliable.", "The lowest plasmon is taken as the first energy at which ε₁ rises through zero with an ε₂ under 2, or under 5 if that zero is sharp. The strongest peak of energy loss can lie far higher."], "values": {"unscreened_plasma_energy_of_free_electrons_eV": 2.73, "least_unscreened_plasma_energy_over_polarisations_eV": 2.59, "polarisation_of_plasmon_and_onset": "along b", "lowest_plasmon_eV": 0.8, "interband_onset_eV": 1.16, "width_of_clear_window_above_plasmon_eV": 0.36, "reflectance_percent": {"450 nm": 36, "550 nm": 37, "633 nm": 35, "650 nm": 36}, "permittivity_at_633_nm": {"ε1": 9.6, "ε2": 9.0}, "interband_ε2": {"0.5 eV": 0.89, "0.75 eV": 0.3, "1 eV": 0.34, "1.25 eV": 2.1, "1.5 eV": 6.6, "2 eV": 8.9, "3 eV": 10, "5 eV": 9.6}, "colour_CIELAB": {"L*": 67, "a*": -1, "b*": 0, "C*": 1}, "sunlight_absorbed_by_an_opaque_piece_percent": 64, "daylight_through_a_10_nm_film_percent": 39, "width_of_hyperbolic_range_eV": 0.0, "absorption_of_a_small_sphere_in_water_um2_per_um3": {"400 to 700 nm": 11, "700 to 1350 nm": 2.8}, "mean_interband_ε2_from_800_to_2500_nm": 1.8}, "structure": {"cell": {"a": 4.61, "b": 6.515, "c": 23.049}, "sites": [["La", "2a", 0, 0, 0], ["La", "4i", 0, 0, 0.1998], ["La", "4i", 0, 0, 0.3965], ["Sb", "4j", 0.5, 0, 0.099], ["Sb", "4j", 0.5, 0, 0.2999], ["Te", "2d", 0.5, 0, 0.5]], "relaxed_in": "r²SCAN+rVV10", "starting_structure": "a calculated one from the Alexandria database"}, "ground_state": {"method": "r²SCAN+rVV10", "program": "dft", "energy_above_hull_meV_per_atom": 3, "magnetic_order": "none"}, "notes_on_the_results": {"notes": ["The free electrons' plasma energy is 2.73 eV (2.7 along a, 2.9 along b and 2.6 along c). The plasmon is given for light polarised along b, where the crystal conducts best. With the transitions between bands, the lowest plasmon lies at 0.80 eV, where that polarisation's ε₁ rises through zero and ε₂, with the free electrons' part, is 1.9. By axis, the lowest plasmons are: 0.80 eV along a, 0.80 eV along b and 0.82 eV along c.", "Up to 8 eV, the mean ε₂ of the transitions between bands has local peaks of 11 at 3.6 eV and 9.8 at 5.4 eV. For light polarised along b, the ε₂ of the transitions between bands first reaches 1 at 1.16 eV. It stays under 1 from the plasmon up to 1.16 eV, which is a clear window of 0.36 eV.", "Between 0.5 and 5 eV, a small sphere of it in water absorbs with its most prominent peak at 0.73 eV, where its cross-section for each volume is 34 μm² per μm³ and ε is −3.7 + 2.0i for the polarisation that absorbs most. By 5 eV that cross-section has risen further, to 43. The sphere's plasmon needs ε₁ near −3.5 and a small ε₂.", "From 5.31 eV to 5.44 eV, ε₁ is negative for one polarisation and positive for another. But to count as hyperbolic it has to be larger in size than ε₂ in both, and no such range is 0.05 eV wide. Within that stretch it comes nearest at 5.39 eV, where ε is 0.43 + 9.8i along a, 0.16 + 9.6i along b and −0.47 + 9.7i along c."]}, "run_times": {"this_property": ["r²SCAN+rVV10 single point with independent-particle optics (10 atoms, 240 k-points, 152 empty bands, k·p interpolation between the k-points): 35 min on 16 vCPUs (AMD EPYC)."]}}